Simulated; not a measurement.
{"material": "amorphous Zr₀.₉Ga₀.₁O₁.₉₅ on 4H-SiC", "family": "amorphous insulators on GaN and silicon carbide", "design": {"channel": "4H-SiC", "host": "Zr", "guest": "Ga", "share": 0.1, "nitrogen": 0}, "what": "one cell of amorphous Zr₀.₉Ga₀.₁O₁.₉₅", "formula": "Ga4Zr31O68", "method": "Quenched from the melt with the learned potential PET-MAD, which also gave the vibrations, and relaxed with its cell in r²SCAN (our DFT code). The gap with vibrations is from one snapshot, so its difference from the gap at rest is noisy. A gap is at Γ. It passes over one filled level for every 20 anions, and up to as many empty ones that are spread over fewer than ten atoms. The optical permittivity is from r²SCAN in VASP.", "check_against_measurements": {"summary": "Barriers for holes were compared with 18 photoemission values from three groups, mostly of simple oxides on GaN. A change of insulator within one group's values was 0.63 eV off, against 1.03 eV for predicting no change, but among the metal oxides alone it was hardly better than predicting no change. Barriers for electrons failed the same check (1.6 eV off, no better than no change), and oxynitrides, the interface's own dipole and the other properties are unchecked.", "properties": {"barrier for holes": {"bar": "missed, with an error in a change of 0.63 eV, where 0.5 was allowed and predicting no change gives 1.03", "least_change_taken_as_resolved": "0.65 eV"}}, "failed": {"barrier for electrons": "an error in a change of 1.63 eV, against a bar of 0.50 and 1.60 for predicting no change"}}, "known_limit": "Against 12 measured cases on GaN and SiC, ten of this method's conduction edges were within about 0.8 eV, as often high as low. MgO's was about 3 eV too low, and that of an oxide of Al and Ti 1.5 eV too high. So a change in the barrier for electrons between insulators was no better than predicting none.", "caveats": ["By our own rule, a cell is partly crystallised if its cations' strongest Bragg peak is over half a perfect crystal's. Glassy ones have 0.15 to 0.4 of it, and some lie between.", "The hybrid's gaps of these glasses can miss those of real films by about 2 eV either way. Silica's is 9.9 eV against a measured 8.9 (Afanas'ev and Stesmans, 2000), and MgO's barriers on GaN are 2.3 eV for holes and 0.1 for electrons, against a measured 1.2 and 2.8 (Supardan and colleagues, 2019)."], "quench_ps": 13.8, "partly_crystallised": false, "density_g_cm3": 4.983, "optical_permittivity_zz": 4.202, "gap_ev": {"r2scan": 4.306, "hse06": 5.391, "dielectric_dependent_pbe0": 6.044, "dielectric_dependent_pbe0_with_vibrations": 5.747}, "cations": {"Ga": {"anions_around": 4.5, "median_bond_angstrom": 1.867}, "Zr": {"anions_around": 6.258, "median_bond_angstrom": 2.115}}, "largest_force_left_ev_angstrom": 0.022, "structure_from_learned_potential": {"lattice_angstrom": [[11.244, 0.0, 0.0], [0.0, 11.244, 0.0], [0.0, 0.0, 11.244]], "sites_fractional": [["Ga", 0.0124, 0.2246, 0.6472], ["Zr", 0.15, 0.1782, 0.9145], ["O", 0.9914, 0.9386, 0.1524], ["O", 0.5699, 0.8387, 0.1158], ["O", 0.5478, 0.72, 0.3076], ["O", 0.9149, 0.0797, 0.6555], ["O", 0.6684, 0.8457, 0.8257], ["Zr", 0.8224, 0.192, 0.9957], ["O", 0.3775, 0.0099, 0.6945], ["O", 0.8558, 0.9582, 0.3766], ["Ga", 0.6071, 0.3511, 0.1916], ["O", 0.4429, 0.4261, 0.0175], ["Zr", 0.1142, 0.2315, 0.3942], ["O", 0.0503, 0.3778, 0.2961], ["Zr", 0.9212, 0.4227, 0.8007], ["Zr", 0.486, 0.7616, 0.4803], ["Zr", 0.8945, 0.073, 0.2426], ["O", 0.894, 0.8683, 0.8501], ["O", 0.2718, 0.3352, 0.4126], ["O", 0.6342, 0.6569, 0.965], ["Zr", 0.9845, 0.9998, 0.5074], ["O", 0.1119, 0.1318, 0.5491], ["Zr", 0.2453, 0.8972, 0.7016], ["O", 0.7295, 0.4181, 0.8148], ["O", 0.7935, 0.7294, 0.3038], ["Zr", 0.9929, 0.5381, 0.3636], ["O", 0.2781, 0.5795, 0.8658], ["O", 0.22, 0.8357, 0.268], ["O", 0.0642, 0.5278, 0.7294], ["O", 0.516, 0.001, 0.9543], ["O", 0.6378, 0.5124, 0.142], ["Ga", 0.1531, 0.4728, 0.6026], ["O", 0.5204, 0.5286, 0.7996], ["Zr", 0.1862, 0.7568, 0.4351], ["O", 0.9755, 0.0929, 0.9501], ["Zr", 0.9597, 0.7544, 0.1771], ["Zr", 0.4013, 0.7984, 0.2197], ["O", 0.2707, 0.514, 0.2242], ["O", 0.3136, 0.4946, 0.6038], ["O", 0.6619, 0.3817, 0.5726], ["O", 0.0689, 0.0506, 0.3316], ["Zr", 0.6045, 0.4596, 0.9562], ["Zr", 0.5691, 0.0361, 0.1487], ["O", 0.7054, 0.1658, 0.5161], ["O", 0.3471, 0.6839, 0.3751], ["O", 0.0626, 0.2861, 0.7912], ["Zr", 0.4049, 0.231, 0.3317], ["O", 0.401, 0.7873, 0.8071], ["O", 0.6137, 0.0183, 0.3149], ["O", 0.8137, 0.7493, 0.0728], ["O", 0.3879, 0.9743, 0.1856], ["O", 0.4781, 0.4019, 0.3163], ["Zr", 0.3108, 0.5327, 0.0512], ["O", 0.1859, 0.0166, 0.0286], ["Zr", 0.6927, 0.2295, 0.6904], ["Zr", 0.1963, 0.0038, 0.2018], ["O", 0.9622, 0.5651, 0.188], ["O", 0.8667, 0.3145, 0.6584], ["O", 0.061, 0.7554, 0.0251], ["Zr", 0.788, 0.9646, 0.7294], ["O", 0.3203, 0.1872, 0.8795], ["O", 0.023, 0.7299, 0.3553], ["Zr", 0.5255, 0.8184, 0.9279], ["O", 0.6261, 0.0428, 0.6798], ["O", 0.7219, 0.3093, 0.2944], ["O", 0.774, 0.6392, 0.7188], ["O", 0.1498, 0.574, 0.462], ["O", 0.5226, 0.6233, 0.5914], ["Zr", 0.3397, 0.4951, 0.3824], ["Zr", 0.3799, 0.6167, 0.7216], ["Zr", 0.7947, 0.7161, 0.8819], ["O", 0.0678, 0.3522, 0.5387], ["O", 0.1304, 0.512, 0.0198], ["O", 0.7681, 0.1317, 0.8336], ["O", 0.2496, 0.1599, 0.2763], ["O", 0.853, 0.4916, 0.4483], ["O", 0.1424, 0.0153, 0.7997], ["O", 0.8647, 0.8698, 0.5847], ["O", 0.1511, 0.2804, 0.0591], ["O", 0.9289, 0.2236, 0.1538], ["O", 0.3825, 0.7012, 0.0716], ["Zr", 0.0515, 0.9251, 0.9347], ["Zr", 0.5729, 0.0333, 0.4898], ["Ga", 0.7869, 0.8231, 0.4402], ["Zr", 0.1013, 0.6328, 0.8843], ["O", 0.5429, 0.2574, 0.7751], ["O", 0.6738, 0.3075, 0.0336], ["O", 0.4232, 0.9172, 0.4436], ["O", 0.9234, 0.1897, 0.4079], ["O", 0.1291, 0.8882, 0.547], ["O", 0.5108, 0.2062, 0.1825], ["Zr", 0.6703, 0.6879, 0.1721], ["Zr", 0.7919, 0.3169, 0.4475], ["O", 0.6413, 0.8493, 0.5082], ["O", 0.7524, 0.0661, 0.1143], ["Zr", 0.0252, 0.3876, 0.1131], ["O", 0.922, 0.5858, 0.8967], ["Zr", 0.4583, 0.1087, 0.8154], ["Zr", 0.6518, 0.5247, 0.6732], ["O", 0.1426, 0.792, 0.8139], ["O", 0.9144, 0.3535, 0.9661], ["O", 0.3091, 0.747, 0.5941], ["O", 0.4571, 0.1644, 0.4782]]}, "structure_after_r2scan": {"lattice_angstrom": [[11.303, -0.036, 0.145], [-0.036, 11.251, -0.373], [0.145, -0.373, 11.008]], "sites_fractional": [["Ga", 0.0135, 0.2154, 0.6506], ["Zr", 0.1565, 0.1805, 0.9126], ["O", 0.9966, 0.9476, 0.1365], ["O", 0.5693, 0.8415, 0.1228], ["O", 0.5523, 0.717, 0.3087], ["O", 0.9187, 0.0711, 0.6496], ["O", 0.6712, 0.8505, 0.8322], ["Zr", 0.8327, 0.1973, 0.0024], ["O", 0.396, 0.0008, 0.6926], ["O", 0.867, 0.9269, 0.3482], ["Ga", 0.6063, 0.3522, 0.193], ["O", 0.4337, 0.4224, 0.0072], ["Zr", 0.0987, 0.2349, 0.3881], ["O", 0.0176, 0.3929, 0.3151], ["Zr", 0.9257, 0.4232, 0.8102], ["Zr", 0.4858, 0.757, 0.4839], ["Zr", 0.8908, 0.0727, 0.2419], ["O", 0.8956, 0.8737, 0.8484], ["O", 0.2607, 0.3329, 0.4083], ["O", 0.6373, 0.6609, 0.9668], ["Zr", 0.9936, 0.9833, 0.4981], ["O", 0.1082, 0.1283, 0.5368], ["Zr", 0.2546, 0.8966, 0.7046], ["O", 0.7389, 0.4268, 0.808], ["O", 0.7959, 0.6953, 0.3181], ["Zr", 0.9591, 0.5639, 0.3754], ["O", 0.28, 0.5789, 0.8613], ["O", 0.2203, 0.8347, 0.2675], ["O", 0.0615, 0.5271, 0.7301], ["O", 0.5142, 0.9985, 0.9603], ["O", 0.6324, 0.5061, 0.1319], ["Ga", 0.1463, 0.4757, 0.5932], ["O", 0.528, 0.527, 0.7872], ["Zr", 0.1898, 0.7528, 0.4326], ["O", 0.9836, 0.0982, 0.9468], ["Zr", 0.9573, 0.7698, 0.1877], ["Zr", 0.4077, 0.812, 0.2341], ["O", 0.2499, 0.4992, 0.2185], ["O", 0.3064, 0.5005, 0.5878], ["O", 0.6568, 0.3686, 0.5795], ["O", 0.0652, 0.0457, 0.3284], ["Zr", 0.5958, 0.4324, 0.9393], ["Zr", 0.5783, 0.0349, 0.148], ["O", 0.7014, 0.1629, 0.5147], ["O", 0.3483, 0.6755, 0.367], ["O", 0.0633, 0.285, 0.7969], ["Zr", 0.3923, 0.2227, 0.3225], ["O", 0.4088, 0.7803, 0.806], ["O", 0.624, 0.0157, 0.317], ["O", 0.8118, 0.7603, 0.0877], ["O", 0.3881, 0.9863, 0.1947], ["O", 0.469, 0.3973, 0.3104], ["Zr", 0.3064, 0.5339, 0.0486], ["O", 0.1947, 0.0191, 0.0205], ["Zr", 0.6995, 0.2328, 0.698], ["Zr", 0.1968, 0.9997, 0.1955], ["O", 0.9671, 0.5781, 0.193], ["O", 0.8697, 0.306, 0.6603], ["O", 0.0587, 0.7608, 0.0283], ["Zr", 0.7886, 0.9644, 0.7329], ["O", 0.3267, 0.1861, 0.8699], ["O", 0.0201, 0.7473, 0.3682], ["Zr", 0.5275, 0.8112, 0.9328], ["O", 0.6258, 0.0541, 0.6878], ["O", 0.7215, 0.3226, 0.2975], ["O", 0.7808, 0.6497, 0.719], ["O", 0.1279, 0.5792, 0.4627], ["O", 0.5323, 0.6174, 0.5807], ["Zr", 0.3289, 0.4901, 0.3742], ["Zr", 0.3867, 0.6098, 0.7178], ["Zr", 0.7979, 0.7219, 0.887], ["O", 0.0651, 0.3441, 0.5451], ["O", 0.1266, 0.5172, 0.0142], ["O", 0.778, 0.1331, 0.8354], ["O", 0.2339, 0.1658, 0.2608], ["O", 0.8322, 0.5009, 0.4835], ["O", 0.146, 0.017, 0.7921], ["O", 0.8616, 0.8676, 0.5765], ["O", 0.1564, 0.2927, 0.0593], ["O", 0.939, 0.2214, 0.1597], ["O", 0.3839, 0.6981, 0.0811], ["Zr", 0.0527, 0.9284, 0.9346], ["Zr", 0.5674, 0.038, 0.4912], ["Ga", 0.779, 0.8197, 0.4371], ["Zr", 0.1036, 0.6368, 0.8865], ["O", 0.5586, 0.2676, 0.8121], ["O", 0.6747, 0.2992, 0.0313], ["O", 0.4215, 0.9033, 0.4218], ["O", 0.9117, 0.1815, 0.4045], ["O", 0.139, 0.8885, 0.5513], ["O", 0.516, 0.2028, 0.1821], ["Zr", 0.668, 0.6791, 0.169], ["Zr", 0.792, 0.3186, 0.4518], ["O", 0.6353, 0.8572, 0.5132], ["O", 0.7566, 0.0694, 0.1109], ["Zr", 0.0309, 0.3997, 0.1244], ["O", 0.9219, 0.5927, 0.9006], ["Zr", 0.472, 0.1058, 0.8237], ["Zr", 0.6663, 0.5313, 0.6582], ["O", 0.152, 0.7938, 0.8167], ["O", 0.9138, 0.3643, 0.981], ["O", 0.3173, 0.7449, 0.59], ["O", 0.4444, 0.1573, 0.4676]]}, "run_times": ["r²SCAN and HSE06 on the channel's crystal in our DFT code (8 atoms): 8 s on 16 vCPUs (Intel Xeon).", "melt, quench and vibrations of the glass with PET-MAD, 6 runs (103 atoms): 2,707 to 3,228 s each on 4 vCPUs (AMD EPYC).", "r²SCAN relaxation of the glass in our DFT code, 6 runs (103 atoms): 132 to 308 s each on 16 vCPUs (AMD EPYC).", "levels of the glass in our DFT code, once with HSE06 and twice with dielectric-dependent PBE0, 6 runs (103 atoms): 269 to 403 s each on 16 vCPUs (AMD EPYC, Intel Xeon).", "melt and quench of the insulator on the channel with PET-MAD, 10 runs (283 atoms): 872 to 1,449 s each on 16 vCPUs (AMD EPYC, Intel Xeon).", "r²SCAN relaxation of the stack in our DFT code, 10 runs (379 atoms): 278 to 440 s each on 16 vCPUs (Intel Xeon)."]}